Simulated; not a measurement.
{"formula": "Li2Cu3(SeO3)2(SeO4)2", "space_group": "C2/c", "property": "effective masses", "method": {"name": "r²SCAN without spin–orbit coupling or phonons, as the bare bands' conductivity masses, averaged over each edge's carriers at 300 K", "program": "The DFT code and BoltzTraP2 26.3.1"}, "notes": ["A carrier's mass is the harmonic mean over directions.", "The distance to the next band is the least at one k-point, among the states within 0.1 eV of the edge.", "The masses are averaged over magnetic domains.", "The moments are held in their order, which a real crystal may have lost at 300 K. Another order, even of nearly the same energy, can halve or double a heavy mass.", "Values are capped at 50 mₑ. A heavier mass is only rough, and the interpolation's noise can make it far too light.", "The remaining notes are on the crystal's structure and ground state.", "r²SCAN can choose the wrong magnetic order, or give one to a crystal that really has none."], "caution": "Some of these results are doubtful; see the notes after them.", "structure": {"cell": {"a": 21.024, "b": 4.987, "c": 14.586, "beta": 129.71}, "sites": [["Li", "8f", 0.1806, 0.0129, 0.376], ["Cu", "4a", 0, 0, 0], ["Cu", "8f", 0.1143, 0.4942, 0.9696], ["Se", "8f", 0.082, 0.4714, 0.7073], ["Se", "8f", 0.1857, 0.0243, 0.0982], ["O", "8f", 0.0047, 0.3495, 0.366], ["O", "8f", 0.081, 0.2786, 0.6126], ["O", "8f", 0.0857, 0.1651, 0.0103], ["O", "8f", 0.0962, 0.2813, 0.8105], ["O", "8f", 0.1572, 0.311, 0.2661], ["O", "8f", 0.1728, 0.1765, 0.4926], ["O", "8f", 0.2216, 0.3112, 0.0818]], "relaxed_in": "r²SCAN", "starting_structure": "a calculated one from the Materials Project"}, "values": {"electron_mass_mₑ": 30, "electron_masses_by_direction_mₑ": {"at 3° from the normal to the bc plane": 18, "along b": 24, "at 3° from c": "over 50"}, "electron_density_of_states_mass_mₑ": 15, "effective_density_of_conduction_states_at_300_K_per_cm3": 1.4e+21, "distance_to_the_next_conduction_band_of_its_spin_eV": 0.0, "hole_mass_mₑ": 3.6, "hole_masses_by_direction_mₑ": {"along c": 1.3, "along b": 14, "normal to the bc plane": "over 50"}, "hole_density_of_states_mass_mₑ": 6.7, "effective_density_of_valence_states_at_300_K_per_cm3": 4.4e+20, "distance_to_the_next_valence_band_of_its_spin_eV": 0.01}, "ground_state": {"method": "r²SCAN", "program": "dft", "energy_above_hull_meV_per_atom": 0, "magnetic_order": "antiferromagnetic"}, "notes_on_the_results": {"notes": ["Electrons: 17.9 mₑ at 3° from the normal to the bc plane, 24.2 along b and 580 at 3° from c, with a harmonic mean of 30.3. Their density-of-states mass, with all bands and valleys, is 14.7 mₑ. At the edge's own wavevector, the next band of its spin lies 0.05 eV higher. Among the states within 0.1 eV of the edge, that vertical distance falls to zero.", "Holes: 1.33 mₑ along c, 14.2 along b and 270 normal to the bc plane, with a harmonic mean of 3.63. Their density-of-states mass, with all bands and valleys, is 6.75 mₑ. At the edge's own wavevector, the next band of its spin lies 0.09 eV lower. Among the states within 0.1 eV of the edge, that vertical distance falls to about 0.01 eV.", "The gap of these bands, 1.55 eV, is well under HSE06's, 4.16, but HSE06 can overstate the gaps of such compounds, so either may be the nearer.", "The magnetic cell is twice as large as the crystal's primitive cell. That folds the bands, so the next band can be the same one, brought from another wavevector.", "The remaining notes are on the crystal's structure and ground state.", "Without a U, the gap in r²SCAN of a compound with moments on an open d shell can be several times too narrow."], "on_the_method": {"known_error": "We have no test on magnets or on bands as narrow as its electrons' and holes', whose masses depend strongly on the functional, and whose real carriers often hop as small polarons."}}, "run_times": {"this_property": ["r²SCAN single point with band energies, 13 runs (92 atoms, 48 k-points, spin-polarised): from 1.7 min (bands at 2 k-points) to 9.4 min (bands at 108 k-points) on 16 vCPUs (AMD EPYC), summing to 83 min.", "BoltzTraP2, band interpolation and Boltzmann transport (92 atoms, 38 bands, 510 irreducible k-points): 7 s on 4 vCPUs (AMD EPYC).", "Together these used 22 vCPU-hours."]}}